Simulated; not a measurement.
{"formula": "C19H15N3OS", "space_group": "P2_1", "property": "electric field gradients and quadrupole couplings", "method": {"name": "r²SCAN+rVV10", "program": "dft", "known_error": "In our tests on 74 crystals, 83 quadrupole couplings of various elements lay typically 10% from the measured ones, and within 25% four times in five, though small ones can be far off."}, "notes": ["The gradients are for atoms at rest. Vzz is the tensor's principal value of largest size. A coupling is the size of eQVzz/h, for the isotope's tabulated quadrupole moment Q (Stone, IAEA, INDC(NDS)-0833, 2021). A site's number counts its element's sites in the structure's order.", "Our tests had no ²H, and no ¹⁴N in a molecule. Where water or a CH₃, NH₃ or NH₄ group turns, a measured coupling is an average, and can be far smaller.", "The remaining notes are on the crystal's structure and ground state.", "In a crystal of molecules, the gap in r²SCAN+rVV10 was typically 35 to 45% narrower than by G₀W₀ in our tests."], "caution": "Some of these results are doubtful; see the notes after them.", "structure": {"cell": {"a": 9.704, "b": 8.157, "c": 10.859, "beta": 112.69}, "sites": [["C", "2a", 0.0101, 0, 0.3683], ["C", "2a", 0.0366, 0.0551, 0.2583], ["C", "2a", 0.0302, 0.7444, 0.9414], ["C", "2a", 0.0456, 0.6864, 0.8176], ["C", "2a", 0.0972, 0.5762, 0.5959], ["C", "2a", 0.1158, 0.2314, 0.0434], ["C", "2a", 0.1146, 0.225, 0.9188], ["C", "2a", 0.1542, 0.7612, 0.7814], ["C", "2a", 0.1791, 0.7077, 0.6705], ["C", "2a", 0.2037, 0.1659, 0.7422], ["C", "2a", 0.2357, 0.2237, 0.8723], ["C", "2a", 0.2381, 0.5982, 0.3149], ["C", "2a", 0.2828, 0.346, 0.2509], ["C", "2a", 0.3133, 0.1591, 0.6901], ["C", "2a", 0.356, 0.0892, 0.1933], ["C", "2a", 0.3806, 0.2811, 0.9468], ["C", "2a", 0.4381, 0.0905, 0.3441], ["C", "2a", 0.4577, 0.2107, 0.7673], ["C", "2a", 0.4906, 0.2721, 0.8953], ["H", "2a", 0.0035, 0.2173, 0.8413], ["H", "2a", 0.0726, 0.8958, 0.4242], ["H", "2a", 0.1158, -0.0103, 0.2285], ["H", "2a", 0.1185, 0.5328, 0.5106], ["H", "2a", 0.091, 0.1258, 0.6826], ["H", "2a", 0.2169, 0.8631, 0.8405], ["H", "2a", 0.2613, 0.7683, 0.6413], ["H", "2a", 0.2962, 0.9748, 0.1579], ["H", "2a", 0.2859, 0.1142, 0.5893], ["H", "2a", 0.4061, 0.3367, 0.0437], ["H", "2a", 0.3795, 0.0195, 0.3939], ["H", "2a", 0.4337, 0.108, 0.1437], ["H", "2a", 0.3967, 0.812, 0.0457], ["H", "2a", 0.4558, 0.7064, 0.2727], ["H", "2a", 0.4476, 0.5467, 0.6249], ["O", "2a", 0.1382, 0.8022, 0.0327], ["N", "2a", 0.2034, 0.4812, 0.2266], ["N", "2a", 0.2475, 0.224, 0.161], ["N", "2a", 0.2601, 0.7121, 0.3857], ["S", "2a", 0.4417, 0.3048, 0.3931]], "relaxed_in": "r²SCAN+rVV10", "starting_structure": "a measured one from the Crystallography Open Database"}, "values": {"sites": {"C1": {"Vzz_1e21_V_per_m2": 3.15, "asymmetry": 0.03}, "C2": {"Vzz_1e21_V_per_m2": 3.24, "asymmetry": 0.13}, "C3": {"Vzz_1e21_V_per_m2": 4.45, "asymmetry": 0.14}, "C4": {"Vzz_1e21_V_per_m2": 2.32, "asymmetry": 0.49}, "C5": {"Vzz_1e21_V_per_m2": 3.41, "asymmetry": 0.11}, "C6": {"Vzz_1e21_V_per_m2": -2.28, "asymmetry": 0.97}, "C7": {"Vzz_1e21_V_per_m2": 3.76, "asymmetry": 0.23}, "C8": {"Vzz_1e21_V_per_m2": 3.3, "asymmetry": 0.12}, "C9": {"Vzz_1e21_V_per_m2": 3.07, "asymmetry": 0.08}, "C10": {"Vzz_1e21_V_per_m2": 3.1, "asymmetry": 0.22}, "C11": {"Vzz_1e21_V_per_m2": 2.48, "asymmetry": 0.4}, "C12": {"Vzz_1e21_V_per_m2": -2.89, "asymmetry": 0.14}, "C13": {"Vzz_1e21_V_per_m2": 2.02, "asymmetry": 0.4}, "C14": {"Vzz_1e21_V_per_m2": 3.03, "asymmetry": 0.12}, "C15": {"Vzz_1e21_V_per_m2": 3.64, "asymmetry": 0.44}, "C16": {"Vzz_1e21_V_per_m2": 2.96, "asymmetry": 0.22}, "C17": {"Vzz_1e21_V_per_m2": 3.16, "asymmetry": 0.38}, "C18": {"Vzz_1e21_V_per_m2": 3.35, "asymmetry": 0.07}, "C19": {"Vzz_1e21_V_per_m2": 3.21, "asymmetry": 0.02}, "H1": {"Vzz_1e21_V_per_m2": 2.8, "asymmetry": 0.06, "isotope": "2H", "quadrupole_coupling_size_MHz": 0.194, "highest_NQR_line_MHz": 0.148}, "H2": {"Vzz_1e21_V_per_m2": 2.83, "asymmetry": 0.04, "isotope": "2H", "quadrupole_coupling_size_MHz": 0.196, "highest_NQR_line_MHz": 0.149}, "H3": {"Vzz_1e21_V_per_m2": 2.86, "asymmetry": 0.05, "isotope": "2H", "quadrupole_coupling_size_MHz": 0.197, "highest_NQR_line_MHz": 0.151}, "H4": {"Vzz_1e21_V_per_m2": 2.88, "asymmetry": 0.04, "isotope": "2H", "quadrupole_coupling_size_MHz": 0.199, "highest_NQR_line_MHz": 0.151}, "H5": {"Vzz_1e21_V_per_m2": 2.86, "asymmetry": 0.07, "isotope": "2H", "quadrupole_coupling_size_MHz": 0.198, "highest_NQR_line_MHz": 0.152}, "H6": {"Vzz_1e21_V_per_m2": 2.88, "asymmetry": 0.04, "isotope": "2H", "quadrupole_coupling_size_MHz": 0.199, "highest_NQR_line_MHz": 0.152}, "H7": {"Vzz_1e21_V_per_m2": 2.84, "asymmetry": 0.04, "isotope": "2H", "quadrupole_coupling_size_MHz": 0.196, "highest_NQR_line_MHz": 0.149}, "H8": {"Vzz_1e21_V_per_m2": 2.59, "asymmetry": 0.06, "isotope": "2H", "quadrupole_coupling_size_MHz": 0.179, "highest_NQR_line_MHz": 0.137}, "H9": {"Vzz_1e21_V_per_m2": 2.88, "asymmetry": 0.06, "isotope": "2H", "quadrupole_coupling_size_MHz": 0.199, "highest_NQR_line_MHz": 0.152}, "H10": {"Vzz_1e21_V_per_m2": 2.89, "asymmetry": 0.05, "isotope": "2H", "quadrupole_coupling_size_MHz": 0.2, "highest_NQR_line_MHz": 0.152}, "H11": {"Vzz_1e21_V_per_m2": 2.69, "asymmetry": 0.03, "isotope": "2H", "quadrupole_coupling_size_MHz": 0.186, "highest_NQR_line_MHz": 0.141}, "H12": {"Vzz_1e21_V_per_m2": 2.63, "asymmetry": 0.06, "isotope": "2H", "quadrupole_coupling_size_MHz": 0.182, "highest_NQR_line_MHz": 0.139}, "H13": {"Vzz_1e21_V_per_m2": 2.83, "asymmetry": 0.06, "isotope": "2H", "quadrupole_coupling_size_MHz": 0.196, "highest_NQR_line_MHz": 0.149}, "H14": {"Vzz_1e21_V_per_m2": 2.84, "asymmetry": 0.05, "isotope": "2H", "quadrupole_coupling_size_MHz": 0.197, "highest_NQR_line_MHz": 0.15}, "H15": {"Vzz_1e21_V_per_m2": 2.76, "asymmetry": 0.01, "isotope": "2H", "quadrupole_coupling_size_MHz": 0.191, "highest_NQR_line_MHz": 0.144}, "O": {"Vzz_1e21_V_per_m2": -17.3, "asymmetry": 0.16, "isotope": "17O", "quadrupole_coupling_size_MHz": 10.7, "highest_NQR_line_MHz": 3.2}, "N1": {"Vzz_1e21_V_per_m2": 6.78, "asymmetry": 0.4, "Vzz_axis": "at 28° to its shortest bond (to C)", "isotope": "14N", "quadrupole_coupling_size_MHz": 3.35, "highest_NQR_line_MHz": 2.85}, "N2": {"Vzz_1e21_V_per_m2": -8.82, "asymmetry": 0.06, "Vzz_axis": "at 90° to its shortest bond (to C)", "isotope": "14N", "quadrupole_coupling_size_MHz": 4.36, "highest_NQR_line_MHz": 3.33}, "N3": {"Vzz_1e21_V_per_m2": -5.01, "asymmetry": 0.19, "Vzz_axis": "towards a neighbouring C", "isotope": "14N", "quadrupole_coupling_size_MHz": 2.48, "highest_NQR_line_MHz": 1.98}, "S": {"Vzz_1e21_V_per_m2": -21.8, "asymmetry": 0.83, "isotope": "33S", "quadrupole_coupling_size_MHz": 36.5, "highest_NQR_line_MHz": 20.3}}}, "ground_state": {"method": "r²SCAN+rVV10", "program": "dft", "energy_above_hull_meV_per_atom": 248, "magnetic_order": "none"}, "notes_on_the_results": {"notes": ["By Löwdin's projections, N1's p orbital along the axis of Vzz holds 1.12 electrons, and the two across it 1.46 each on average; N2's p orbital along the axis of Vzz holds 1.56 electrons, and the two across it 1.18 each on average; N3's p orbital along the axis of Vzz holds 1.46 electrons, and the two across it 1.20 each on average. These counts move charge from anions to cations, so they compare only between sites with like neighbours, and to about 0.03 electron. In our tests such counts followed large changes of a gradient, but not always those of about 10%.", "Where the asymmetry is near 1, Vzz's sign and axis say little.", "The remaining notes are on the crystal's structure and ground state.", "Its volume ends 5% smaller than in the measured structure from which it began. The calculation leaves out thermal and zero-point expansion."]}, "run_times": {"this_property": ["r²SCAN+rVV10 single point with electric field gradients (78 atoms, 60 k-points): 64 s on 16 vCPUs (Intel Xeon).", "r²SCAN+rVV10 single point (78 atoms, 60 k-points): 78 s on 16 vCPUs (Intel Xeon).", "Together these used 38 vCPU-minutes."]}}